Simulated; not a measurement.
{"formula": "KNiAl2(PO4)3·2H2O", "space_group": "C2/c", "property": "infrared spectrum", "method": {"name": "r²SCAN+U (U = 2.4 eV on Ni), from the harmonic vibrations at Γ and the Born charges, with those charges from Berry phases, and with the electronic permittivity in HSE06", "program": "dft", "known_error": "In our tests of r²SCAN on 200 measured infrared and Raman lines of 41 crystals, half of the frequencies were within 1.6% and nine in ten within 7%, soft ones worst, but no intensity was compared with a measurement; none of those tests was on a magnet."}, "notes": ["In our tests HSE06's electronic permittivity was 5% below the measured one in MnO, and 7 to 25% below PBEsol+U's in four oxides.", "By symmetry, the optical modes are 36Ag + 39Bg, seen in Raman spectra alone; and 35Au + 37Bu, seen in infrared spectra alone.", "Only a few kinds of bond are examined in naming a mode's motion, so it may also stretch others.", "The lines are at their harmonic, transverse frequencies. Stability away from Γ wasn't calculated. Intensities are areas, averaged over directions and for a mole of the formula as it's written. A relative one has the largest as 100, and is null where symmetry forbids the line. Brackets give the direction of the field that is absorbed. Only the main shares of the kinetic energy are given.", "Harmonic stretches of bonds to H lie several per cent above the real ones.", "The remaining notes are on the crystal's structure and ground state.", "In our tests on oxides of divalent Mn or Ni, the gap in r²SCAN with a U was mostly too narrow, by up to 1.8 eV.", "r²SCAN+U can choose the wrong magnetic order, or give one to a crystal that really has none."], "caution": "The crystal's structure or ground state is in some doubt; see the notes after the results.", "values": {"infrared_active_lines": 72, "strongest_line_cm-1": 3549, "its_intensity_km_per_mol": 1962, "total_intensity_km_per_mol": 18168, "highest_polar_longitudinal_frequency_cm-1": 3572, "lines": [{"frequency_cm-1": 48, "symmetry": "Bu (⊥ b)", "relative_intensity": 3, "raman_active": false, "kinetic_energy": "K 91%"}, {"frequency_cm-1": 48, "symmetry": "Bg", "relative_intensity": null, "raman_active": true, "kinetic_energy": "K 98%"}, {"frequency_cm-1": 80, "symmetry": "Bg", "relative_intensity": null, "raman_active": true, "kinetic_energy": "K 91%"}, {"frequency_cm-1": 85, "symmetry": "Bu (⊥ b)", "relative_intensity": 3, "raman_active": false, "kinetic_energy": "K 89%"}, {"frequency_cm-1": 89, "symmetry": "Ag", "relative_intensity": null, "raman_active": true, "kinetic_energy": "O 45%, K 22%, Ni 20%"}, {"frequency_cm-1": 95, "symmetry": "Bg", "relative_intensity": null, "raman_active": true, "kinetic_energy": "O 50%, Ni 42%"}, {"frequency_cm-1": 103, "symmetry": "Ag", "relative_intensity": null, "raman_active": true, "kinetic_energy": "O 63%, K 20%"}, {"frequency_cm-1": 111, "symmetry": "Au (∥ b)", "relative_intensity": 0, "raman_active": false, "kinetic_energy": "O 75%, P 16%"}, {"frequency_cm-1": 115, "symmetry": "Au (∥ b)", "relative_intensity": 2, "raman_active": false, "kinetic_energy": "K 80%"}, {"frequency_cm-1": 117, "symmetry": "Ag", "relative_intensity": null, "raman_active": true, "kinetic_energy": "K 52%, O 32%"}, {"frequency_cm-1": 117, "symmetry": "Bg", "relative_intensity": null, "raman_active": true, "kinetic_energy": "O 77%"}, {"frequency_cm-1": 123, "symmetry": "Bu (⊥ b)", "relative_intensity": 0, "raman_active": false, "kinetic_energy": "O 69%, Ni 18%"}, {"frequency_cm-1": 131, "symmetry": "Bu (⊥ b)", "relative_intensity": 0, "raman_active": false, "kinetic_energy": "O 66%, Ni 19%"}, {"frequency_cm-1": 132, "symmetry": "Bg", "relative_intensity": null, "raman_active": true, "kinetic_energy": "O 65%, Ni 16%"}, {"frequency_cm-1": 137, "symmetry": "Bu (⊥ b)", "relative_intensity": 0, "raman_active": false, "kinetic_energy": "O 56%, Ni 20%, P 16%"}, {"frequency_cm-1": 140, "symmetry": "Au (∥ b)", "relative_intensity": 2, "raman_active": false, "kinetic_energy": "O 70%, P 18%"}, {"frequency_cm-1": 140, "symmetry": "Ag", "relative_intensity": null, "raman_active": true, "kinetic_energy": "O 87%", "motion": "turns PO₄ groups"}, {"frequency_cm-1": 145, "symmetry": "Bg", "relative_intensity": null, "raman_active": true, "kinetic_energy": "O 63%, P 16%"}, {"frequency_cm-1": 165, "symmetry": "Bg", "relative_intensity": null, "raman_active": true, "kinetic_energy": "O 67%, Ni 20%"}, {"frequency_cm-1": 167, "symmetry": "Ag", "relative_intensity": null, "raman_active": true, "kinetic_energy": "O 74%"}, {"frequency_cm-1": 172, "symmetry": "Bu (⊥ b)", "relative_intensity": 0, "raman_active": false, "kinetic_energy": "O 76%"}, {"frequency_cm-1": 176, "symmetry": "Au (∥ b)", "relative_intensity": 0, "raman_active": false, "kinetic_energy": "O 79%, P 15%"}, {"frequency_cm-1": 184, "symmetry": "Au (∥ b)", "relative_intensity": 0, "raman_active": false, "kinetic_energy": "O 86%", "motion": "turns PO₄ groups"}, {"frequency_cm-1": 186, "symmetry": "Bu (⊥ b)", "relative_intensity": 0, "raman_active": false, "kinetic_energy": "O 84%"}, {"frequency_cm-1": 193, "symmetry": "Bg", "relative_intensity": null, "raman_active": true, "kinetic_energy": "O 81%", "motion": "turns PO₄ groups"}, {"frequency_cm-1": 194, "symmetry": "Ag", "relative_intensity": null, "raman_active": true, "kinetic_energy": "O 76%"}, {"frequency_cm-1": 198, "symmetry": "Ag", "relative_intensity": null, "raman_active": true, "kinetic_energy": "O 74%, P 19%"}, {"frequency_cm-1": 203, "symmetry": "Au (∥ b)", "relative_intensity": 2, "raman_active": false, "kinetic_energy": "O 54%, Ni 32%"}, {"frequency_cm-1": 208, "symmetry": "Bg", "relative_intensity": null, "raman_active": true, "kinetic_energy": "O 70%", "motion": "shifts H₂O groups"}, {"frequency_cm-1": 209, "symmetry": "Ag", "relative_intensity": null, "raman_active": true, "kinetic_energy": "O 84%"}, {"frequency_cm-1": 213, "symmetry": "Bg", "relative_intensity": null, "raman_active": true, "kinetic_energy": "O 61%, Ni 23%"}, {"frequency_cm-1": 215, "symmetry": "Bu (⊥ b)", "relative_intensity": 4, "raman_active": false, "kinetic_energy": "O 59%, Ni 31%"}, {"frequency_cm-1": 220, "symmetry": "Au (∥ b)", "relative_intensity": 2, "raman_active": false, "kinetic_energy": "O 65%, Ni 20%"}, {"frequency_cm-1": 223, "symmetry": "Ag", "relative_intensity": null, "raman_active": true, "kinetic_energy": "O 60%, P 23%, Al 16%"}, {"frequency_cm-1": 224, "symmetry": "Bg", "relative_intensity": null, "raman_active": true, "kinetic_energy": "O 73%"}, {"frequency_cm-1": 230, "symmetry": "Bu (⊥ b)", "relative_intensity": 3, "raman_active": false, "kinetic_energy": "O 64%, Ni 25%"}, {"frequency_cm-1": 238, "symmetry": "Ag", "relative_intensity": null, "raman_active": true, "kinetic_energy": "O 70%, Ni 22%"}, {"frequency_cm-1": 246, "symmetry": "Bg", "relative_intensity": null, "raman_active": true, "kinetic_energy": "O 55%, P 23%, Al 20%"}, {"frequency_cm-1": 249, "symmetry": "Ag", "relative_intensity": null, "raman_active": true, "kinetic_energy": "O 60%, Al 21%"}, {"frequency_cm-1": 254, "symmetry": "Au (∥ b)", "relative_intensity": 0, "raman_active": false, "kinetic_energy": "O 85%"}, {"frequency_cm-1": 262, "symmetry": "Bu (⊥ b)", "relative_intensity": 0, "raman_active": false, "kinetic_energy": "O 81%"}, {"frequency_cm-1": 272, "symmetry": "Bu (⊥ b)", "relative_intensity": 5, "raman_active": false, "kinetic_energy": "O 70%", "motion": "turns PO₄ groups"}, {"frequency_cm-1": 275, "symmetry": "Bg", "relative_intensity": null, "raman_active": true, "kinetic_energy": "O 62%, P 30%", "motion": "shifts PO₄ groups"}, {"frequency_cm-1": 276, "symmetry": "Au (∥ b)", "relative_intensity": 2, "raman_active": false, "kinetic_energy": "O 74%, P 17%"}, {"frequency_cm-1": 290, "symmetry": "Au (∥ b)", "relative_intensity": 0, "raman_active": false, "kinetic_energy": "O 82%"}, {"frequency_cm-1": 293, "symmetry": "Bg", "relative_intensity": null, "raman_active": true, "kinetic_energy": "O 47%, Al 23%, P 19%"}, {"frequency_cm-1": 305, "symmetry": "Ag", "relative_intensity": null, "raman_active": true, "kinetic_energy": "O 62%, Ni 23%"}, {"frequency_cm-1": 307, "symmetry": "Au (∥ b)", "relative_intensity": 2, "raman_active": false, "kinetic_energy": "O 71%"}, {"frequency_cm-1": 319, "symmetry": "Ag", "relative_intensity": null, "raman_active": true, "kinetic_energy": "O 85%", "motion": "shifts H₂O groups"}, {"frequency_cm-1": 327, "symmetry": "Bg", "relative_intensity": null, "raman_active": true, "kinetic_energy": "O 78%"}, {"frequency_cm-1": 332, "symmetry": "Bu (⊥ b)", "relative_intensity": 11, "raman_active": false, "kinetic_energy": "O 68%, Al 19%", "motion": "turns PO₄ groups"}, {"frequency_cm-1": 333, "symmetry": "Au (∥ b)", "relative_intensity": 0, "raman_active": false, "kinetic_energy": "O 78%", "motion": "shifts H₂O groups"}, {"frequency_cm-1": 348, "symmetry": "Bu (⊥ b)", "relative_intensity": 0, "raman_active": false, "kinetic_energy": "O 91%"}, {"frequency_cm-1": 352, "symmetry": "Bg", "relative_intensity": null, "raman_active": true, "kinetic_energy": "O 69%, Ni 21%", "motion": "shifts H₂O groups"}, {"frequency_cm-1": 356, "symmetry": "Bu (⊥ b)", "relative_intensity": 10, "raman_active": false, "kinetic_energy": "O 73%"}, {"frequency_cm-1": 358, "symmetry": "Au (∥ b)", "relative_intensity": 0, "raman_active": false, "kinetic_energy": "O 67%, Al 30%", "motion": "bends PO₄ groups"}, {"frequency_cm-1": 360, "symmetry": "Bu (⊥ b)", "relative_intensity": 1, "raman_active": false, "kinetic_energy": "O 70%"}, {"frequency_cm-1": 376, "symmetry": "Bu (⊥ b)", "relative_intensity": 40, "raman_active": false, "kinetic_energy": "O 49%, Al 48%"}, {"frequency_cm-1": 376, "symmetry": "Ag", "relative_intensity": null, "raman_active": true, "kinetic_energy": "Al 57%, O 40%"}, {"frequency_cm-1": 380, "symmetry": "Au (∥ b)", "relative_intensity": 2, "raman_active": false, "kinetic_energy": "O 79%"}, {"frequency_cm-1": 389, "symmetry": "Bg", "relative_intensity": null, "raman_active": true, "kinetic_energy": "O 58%, Al 33%"}, {"frequency_cm-1": 404, "symmetry": "Au (∥ b)", "relative_intensity": 0, "raman_active": false, "kinetic_energy": "O 56%, Al 35%"}, {"frequency_cm-1": 408, "symmetry": "Bg", "relative_intensity": null, "raman_active": true, "kinetic_energy": "O 74%, Al 21%"}, {"frequency_cm-1": 408, "symmetry": "Ag", "relative_intensity": null, "raman_active": true, "kinetic_energy": "O 68%, Al 26%"}, {"frequency_cm-1": 439, "symmetry": "Bu (⊥ b)", "relative_intensity": 18, "raman_active": false, "kinetic_energy": "O 84%", "motion": "bends PO₄ groups"}, {"frequency_cm-1": 445, "symmetry": "Bg", "relative_intensity": null, "raman_active": true, "kinetic_energy": "O 73%"}, {"frequency_cm-1": 448, "symmetry": "Bu (⊥ b)", "relative_intensity": 5, "raman_active": false, "kinetic_energy": "O 68%, Al 16%, P 15%"}, {"frequency_cm-1": 448, "symmetry": "Ag", "relative_intensity": null, "raman_active": true, "kinetic_energy": "O 80%, Al 15%", "motion": "bends PO₄ groups"}, {"frequency_cm-1": 453, "symmetry": "Bg", "relative_intensity": null, "raman_active": true, "kinetic_energy": "O 76%", "motion": "bends PO₄ groups"}, {"frequency_cm-1": 457, "symmetry": "Ag", "relative_intensity": null, "raman_active": true, "kinetic_energy": "O 90%", "motion": "bends PO₄ groups"}, {"frequency_cm-1": 464, "symmetry": "Au (∥ b)", "relative_intensity": 0, "raman_active": false, "kinetic_energy": "O 76%, Al 17%", "motion": "bends PO₄ groups"}, {"frequency_cm-1": 488, "symmetry": "Bu (⊥ b)", "relative_intensity": 30, "raman_active": false, "kinetic_energy": "O 73%, Al 17%", "motion": "bends PO₄ groups"}, {"frequency_cm-1": 494, "symmetry": "Bg", "relative_intensity": null, "raman_active": true, "kinetic_energy": "O 77%, Al 16%", "motion": "bends PO₄ groups"}, {"frequency_cm-1": 499, "symmetry": "Au (∥ b)", "relative_intensity": 11, "raman_active": false, "kinetic_energy": "O 87%", "motion": "bends PO₄ groups"}, {"frequency_cm-1": 506, "symmetry": "Ag", "relative_intensity": null, "raman_active": true, "kinetic_energy": "O 80%", "motion": "bends PO₄ groups"}, {"frequency_cm-1": 513, "symmetry": "Au (∥ b)", "relative_intensity": 22, "raman_active": false, "kinetic_energy": "O 73%", "motion": "bends PO₄ groups"}, {"frequency_cm-1": 515, "symmetry": "Bg", "relative_intensity": null, "raman_active": true, "kinetic_energy": "O 61%, H 18%", "motion": "bends PO₄ groups"}, {"frequency_cm-1": 523, "symmetry": "Ag", "relative_intensity": null, "raman_active": true, "kinetic_energy": "O 71%", "motion": "bends PO₄ groups"}, {"frequency_cm-1": 525, "symmetry": "Bu (⊥ b)", "relative_intensity": 7, "raman_active": false, "kinetic_energy": "O 52%, Al 23%"}, {"frequency_cm-1": 526, "symmetry": "Bg", "relative_intensity": null, "raman_active": true, "kinetic_energy": "O 69%, P 22%", "motion": "bends PO₄ groups"}, {"frequency_cm-1": 533, "symmetry": "Ag", "relative_intensity": null, "raman_active": true, "kinetic_energy": "O 60%, P 18%", "motion": "bends PO₄ groups"}, {"frequency_cm-1": 538, "symmetry": "Bu (⊥ b)", "relative_intensity": 11, "raman_active": false, "kinetic_energy": "O 60%, P 33%", "motion": "bends PO₄ groups"}, {"frequency_cm-1": 552, "symmetry": "Au (∥ b)", "relative_intensity": 0, "raman_active": false, "kinetic_energy": "O 88%", "motion": "bends PO₄ groups"}, {"frequency_cm-1": 559, "symmetry": "Au (∥ b)", "relative_intensity": 7, "raman_active": false, "kinetic_energy": "O 51%, Al 30%"}, {"frequency_cm-1": 564, "symmetry": "Bu (⊥ b)", "relative_intensity": 3, "raman_active": false, "kinetic_energy": "O 80%", "motion": "bends PO₄ groups"}, {"frequency_cm-1": 565, "symmetry": "Bg", "relative_intensity": null, "raman_active": true, "kinetic_energy": "O 68%, P 26%", "motion": "bends PO₄ groups"}, {"frequency_cm-1": 566, "symmetry": "Bu (⊥ b)", "relative_intensity": 0, "raman_active": false, "kinetic_energy": "O 59%, P 27%", "motion": "bends PO₄ groups"}, {"frequency_cm-1": 569, "symmetry": "Ag", "relative_intensity": null, "raman_active": true, "kinetic_energy": "O 63%, H 27%", "motion": "bends PO₄ groups"}, {"frequency_cm-1": 570, "symmetry": "Bg", "relative_intensity": null, "raman_active": true, "kinetic_energy": "O 66%, H 18%", "motion": "bends PO₄ groups"}, {"frequency_cm-1": 586, "symmetry": "Ag", "relative_intensity": null, "raman_active": true, "kinetic_energy": "O 44%, H 35%, Al 16%"}, {"frequency_cm-1": 593, "symmetry": "Au (∥ b)", "relative_intensity": 20, "raman_active": false, "kinetic_energy": "H 80%", "motion": "turns H₂O groups"}, {"frequency_cm-1": 605, "symmetry": "Bu (⊥ b)", "relative_intensity": 1, "raman_active": false, "kinetic_energy": "H 72%, O 20%", "motion": "turns H₂O groups"}, {"frequency_cm-1": 614, "symmetry": "Bg", "relative_intensity": null, "raman_active": true, "kinetic_energy": "H 48%, O 30%, Al 15%"}, {"frequency_cm-1": 633, "symmetry": "Bu (⊥ b)", "relative_intensity": 4, "raman_active": false, "kinetic_energy": "Al 39%, O 28%, P 20%", "motion": "stretches Al–O"}, {"frequency_cm-1": 648, "symmetry": "Bg", "relative_intensity": null, "raman_active": true, "kinetic_energy": "Al 40%, O 31%, P 25%", "motion": "stretches Al–O"}, {"frequency_cm-1": 651, "symmetry": "Au (∥ b)", "relative_intensity": 8, "raman_active": false, "kinetic_energy": "Al 46%, P 26%, O 25%", "motion": "stretches Al–O"}, {"frequency_cm-1": 664, "symmetry": "Bu (⊥ b)", "relative_intensity": 29, "raman_active": false, "kinetic_energy": "H 49%, O 23%"}, {"frequency_cm-1": 669, "symmetry": "Ag", "relative_intensity": null, "raman_active": true, "kinetic_energy": "O 49%, Al 20%, H 16%"}, {"frequency_cm-1": 674, "symmetry": "Au (∥ b)", "relative_intensity": 0, "raman_active": false, "kinetic_energy": "O 62%, P 29%", "motion": "bends PO₄ groups"}, {"frequency_cm-1": 687, "symmetry": "Ag", "relative_intensity": null, "raman_active": true, "kinetic_energy": "O 45%, Al 27%, P 23%", "motion": "bends PO₄ groups"}, {"frequency_cm-1": 712, "symmetry": "Au (∥ b)", "relative_intensity": 0, "raman_active": false, "kinetic_energy": "H 66%, O 24%", "motion": "turns H₂O groups"}, {"frequency_cm-1": 718, "symmetry": "Ag", "relative_intensity": null, "raman_active": true, "kinetic_energy": "O 44%, H 25%, P 18%", "motion": "bends PO₄ groups"}, {"frequency_cm-1": 720, "symmetry": "Bg", "relative_intensity": null, "raman_active": true, "kinetic_energy": "H 54%, O 28%", "motion": "turns H₂O groups"}, {"frequency_cm-1": 745, "symmetry": "Ag", "relative_intensity": null, "raman_active": true, "kinetic_energy": "H 62%, O 27%", "motion": "turns H₂O groups"}, {"frequency_cm-1": 750, "symmetry": "Au (∥ b)", "relative_intensity": 14, "raman_active": false, "kinetic_energy": "O 52%, H 17%, Al 15%", "motion": "bends PO₄ groups"}, {"frequency_cm-1": 759, "symmetry": "Bu (⊥ b)", "relative_intensity": 19, "raman_active": false, "kinetic_energy": "O 45%, H 30%"}, {"frequency_cm-1": 762, "symmetry": "Bg", "relative_intensity": null, "raman_active": true, "kinetic_energy": "O 41%, H 36%"}, {"frequency_cm-1": 807, "symmetry": "Bu (⊥ b)", "relative_intensity": 0, "raman_active": false, "kinetic_energy": "H 96%", "motion": "turns H₂O groups"}, {"frequency_cm-1": 814, "symmetry": "Bg", "relative_intensity": null, "raman_active": true, "kinetic_energy": "H 94%", "motion": "turns H₂O groups"}, {"frequency_cm-1": 823, "symmetry": "Au (∥ b)", "relative_intensity": 0, "raman_active": false, "kinetic_energy": "H 90%", "motion": "turns H₂O groups"}, {"frequency_cm-1": 825, "symmetry": "Ag", "relative_intensity": null, "raman_active": true, "kinetic_energy": "H 91%", "motion": "turns H₂O groups"}, {"frequency_cm-1": 989, "symmetry": "Bu (⊥ b)", "relative_intensity": 44, "raman_active": false, "kinetic_energy": "O 62%, P 37%", "motion": "stretches P–O antisymmetrically"}, {"frequency_cm-1": 994, "symmetry": "Bg", "relative_intensity": null, "raman_active": true, "kinetic_energy": "O 62%, P 36%", "motion": "stretches P–O antisymmetrically"}, {"frequency_cm-1": 1000, "symmetry": "Au (∥ b)", "relative_intensity": 10, "raman_active": false, "kinetic_energy": "O 91%", "motion": "stretches P–O"}, {"frequency_cm-1": 1010, "symmetry": "Ag", "relative_intensity": null, "raman_active": true, "kinetic_energy": "O 63%, P 36%", "motion": "stretches P–O antisymmetrically"}, {"frequency_cm-1": 1019, "symmetry": "Au (∥ b)", "relative_intensity": 37, "raman_active": false, "kinetic_energy": "O 83%", "motion": "stretches P–O"}, {"frequency_cm-1": 1023, "symmetry": "Ag", "relative_intensity": null, "raman_active": true, "kinetic_energy": "O 85%", "motion": "stretches P–O"}, {"frequency_cm-1": 1026, "symmetry": "Bu (⊥ b)", "relative_intensity": 72, "raman_active": false, "kinetic_energy": "O 67%, P 32%", "motion": "stretches P–O antisymmetrically"}, {"frequency_cm-1": 1028, "symmetry": "Bg", "relative_intensity": null, "raman_active": true, "kinetic_energy": "O 80%, P 16%", "motion": "stretches P–O"}, {"frequency_cm-1": 1032, "symmetry": "Ag", "relative_intensity": null, "raman_active": true, "kinetic_energy": "O 89%", "motion": "stretches P–O"}, {"frequency_cm-1": 1038, "symmetry": "Bu (⊥ b)", "relative_intensity": 22, "raman_active": false, "kinetic_energy": "O 84%", "motion": "stretches P–O"}, {"frequency_cm-1": 1051, "symmetry": "Au (∥ b)", "relative_intensity": 9, "raman_active": false, "kinetic_energy": "O 76%, P 21%", "motion": "stretches P–O"}, {"frequency_cm-1": 1064, "symmetry": "Ag", "relative_intensity": null, "raman_active": true, "kinetic_energy": "O 74%, P 26%", "motion": "stretches P–O antisymmetrically"}, {"frequency_cm-1": 1070, "symmetry": "Bg", "relative_intensity": null, "raman_active": true, "kinetic_energy": "O 64%, P 36%", "motion": "stretches P–O antisymmetrically"}, {"frequency_cm-1": 1076, "symmetry": "Bg", "relative_intensity": null, "raman_active": true, "kinetic_energy": "O 69%, P 29%", "motion": "stretches P–O antisymmetrically"}, {"frequency_cm-1": 1082, "symmetry": "Bu (⊥ b)", "relative_intensity": 77, "raman_active": false, "kinetic_energy": "O 63%, P 36%", "motion": "stretches P–O antisymmetrically"}, {"frequency_cm-1": 1096, "symmetry": "Au (∥ b)", "relative_intensity": 59, "raman_active": false, "kinetic_energy": "O 67%, P 31%", "motion": "stretches P–O antisymmetrically"}, {"frequency_cm-1": 1103, "symmetry": "Ag", "relative_intensity": null, "raman_active": true, "kinetic_energy": "O 69%, P 30%", "motion": "stretches P–O antisymmetrically"}, {"frequency_cm-1": 1111, "symmetry": "Bu (⊥ b)", "relative_intensity": 37, "raman_active": false, "kinetic_energy": "O 61%, P 39%", "motion": "stretches P–O antisymmetrically"}, {"frequency_cm-1": 1115, "symmetry": "Bg", "relative_intensity": null, "raman_active": true, "kinetic_energy": "O 60%, P 39%", "motion": "stretches P–O antisymmetrically"}, {"frequency_cm-1": 1135, "symmetry": "Au (∥ b)", "relative_intensity": 15, "raman_active": false, "kinetic_energy": "O 60%, P 39%", "motion": "stretches P–O antisymmetrically"}, {"frequency_cm-1": 1151, "symmetry": "Ag", "relative_intensity": null, "raman_active": true, "kinetic_energy": "O 60%, P 40%", "motion": "stretches P–O antisymmetrically"}, {"frequency_cm-1": 1172, "symmetry": "Au (∥ b)", "relative_intensity": 1, "raman_active": false, "kinetic_energy": "O 66%, P 34%", "motion": "stretches P–O antisymmetrically"}, {"frequency_cm-1": 1173, "symmetry": "Bu (⊥ b)", "relative_intensity": 9, "raman_active": false, "kinetic_energy": "O 65%, P 34%", "motion": "stretches P–O antisymmetrically"}, {"frequency_cm-1": 1176, "symmetry": "Bg", "relative_intensity": null, "raman_active": true, "kinetic_energy": "O 62%, P 37%", "motion": "stretches P–O antisymmetrically"}, {"frequency_cm-1": 1642, "symmetry": "Au (∥ b)", "relative_intensity": 0, "raman_active": false, "kinetic_energy": "H 93%", "motion": "bends H₂O groups"}, {"frequency_cm-1": 1643, "symmetry": "Bu (⊥ b)", "relative_intensity": 8, "raman_active": false, "kinetic_energy": "H 93%", "motion": "bends H₂O groups"}, {"frequency_cm-1": 1657, "symmetry": "Ag", "relative_intensity": null, "raman_active": true, "kinetic_energy": "H 93%", "motion": "bends H₂O groups"}, {"frequency_cm-1": 1657, "symmetry": "Bg", "relative_intensity": null, "raman_active": true, "kinetic_energy": "H 93%", "motion": "bends H₂O groups"}, {"frequency_cm-1": 3449, "symmetry": "Bg", "relative_intensity": null, "raman_active": true, "kinetic_energy": "H 95%", "motion": "stretches O–H"}, {"frequency_cm-1": 3452, "symmetry": "Bu (⊥ b)", "relative_intensity": 75, "raman_active": false, "kinetic_energy": "H 95%", "motion": "stretches O–H"}, {"frequency_cm-1": 3453, "symmetry": "Ag", "relative_intensity": null, "raman_active": true, "kinetic_energy": "H 95%", "motion": "stretches O–H"}, {"frequency_cm-1": 3462, "symmetry": "Au (∥ b)", "relative_intensity": 34, "raman_active": false, "kinetic_energy": "H 95%", "motion": "stretches O–H"}, {"frequency_cm-1": 3545, "symmetry": "Ag", "relative_intensity": null, "raman_active": true, "kinetic_energy": "H 93%", "motion": "stretches O–H"}, {"frequency_cm-1": 3549, "symmetry": "Au (∥ b)", "relative_intensity": 100, "raman_active": false, "kinetic_energy": "H 93%", "motion": "stretches O–H"}, {"frequency_cm-1": 3549, "symmetry": "Bg", "relative_intensity": null, "raman_active": true, "kinetic_energy": "H 93%", "motion": "stretches O–H"}, {"frequency_cm-1": 3556, "symmetry": "Bu (⊥ b)", "relative_intensity": 8, "raman_active": false, "kinetic_energy": "H 93%", "motion": "stretches O–H antisymmetrically"}]}, "structure": {"cell": {"a": 13.067, "b": 10.074, "c": 8.709, "beta": 107.88}, "sites": [["K", "4e", 0, 0.1361, 0.25], ["Ni", "4e", 0, 0.7777, 0.25], ["Al", "8f", 0.1712, 0.4234, 0.5724], ["H", "8f", 0.1461, 0.2773, 0.0471], ["H", "8f", 0.1498, 0.127, 0.9985], ["P", "4e", 0, 0.5027, 0.25], ["P", "8f", 0.2086, 0.1247, 0.6751], ["O", "8f", 0.0621, 0.4121, 0.3876], ["O", "8f", 0.0727, 0.3996, 0.6946], ["O", "8f", 0.0963, 0.0957, 0.6822], ["O", "8f", 0.1026, 0.2038, 0.9878], ["O", "8f", 0.2052, 0.4171, 0.1655], ["O", "8f", 0.2257, 0.0462, 0.5332], ["O", "8f", 0.2323, 0.2723, 0.6574]], "relaxed_in": "r²SCAN+U (U = 2.4 eV on Ni)", "starting_structure": "a calculated one from the Materials Project"}, "ground_state": {"method": "r²SCAN+U", "program": "dft", "energy_above_hull_meV_per_atom": 0, "magnetic_order": "ferromagnetic", "kind_of_order_is_decided_in_this_method": false}, "notes_on_the_results": {"notes": ["The Born charges, as means over directions and each element's atoms, are 1.25 for K, 2.05 for Ni, 3.06 for Al, 0.56 for H, 3.42 for P and −1.57 for O. A line's dipole needn't follow from the mean Born charges, since their principal values run from 0.26 to 1.13 for H and from −2.71 to −0.72 for O.", "The remaining notes are on the crystal's structure and ground state.", "The magnetic order is undecided, since the lowest states are too close to rank with confidence."]}, "run_times": {"this_property": ["r²SCAN+U finite-difference Γ-point phonons with their ground state (50 atoms, 18 k-points, spin-polarised): 23 min on 16 vCPUs (AMD EPYC).", "r²SCAN+U single point with Berry-phase polarisation, 76 runs (50 atoms, 3×3×3 k-mesh, spin-polarised): 17 to 69 s each on 16 vCPUs, summing to 44 min.", "HSE06 single point (50 atoms, 9 k-points, spin-polarised): 65 s on 16 vCPUs (AMD EPYC).", "HSE06 DFPT permittivity and Born charges with their ground state (50 atoms, 9 k-points, further k-points of its own for the field's response, spin-polarised): 8.1 min on 32 vCPUs (AMD EPYC).", "Together these used 22 vCPU-hours."]}}